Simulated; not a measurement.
{"formula": "CsRbOsF6", "space_group": "P312", "property": "electric field gradients and quadrupole couplings", "method": {"name": "r²SCAN", "program": "dft", "known_error": "These runs use the DFT code's usual PAW data, as the ground state did."}, "notes": ["The gradients are for atoms at rest. Vzz is the tensor's principal value of largest size. A coupling is the size of eQVzz/h, for the isotope's tabulated quadrupole moment Q (Stone, IAEA, INDC(NDS)-0833, 2021).", "Spin–orbit coupling is left out, which can move the gradients at and beside Os. In our tests it moved some heavy elements' by next to nothing, and Bi's in Bi₂Se₃ by over half.", "We haven't compared a gradient at Os with measurement, so the known error doesn't cover it.", "The gradient at Os depends on how its open d shell is filled, which spin–orbit coupling, left out here, can change. In our tests on four salts of Fe with nearly degenerate d orbitals, the splittings were mostly 1.6 to 3 times too large.", "The remaining notes are on the crystal's structure and ground state.", "The magnetic orders were compared without spin–orbit coupling, which is strong on Os, and can change which is lowest.", "r²SCAN can choose the wrong magnetic order, or give one to a crystal that really has none."], "caution": "The crystal's structure or ground state is in some doubt; see the notes after the results.", "values": {"sites": {"Cs": {"Vzz_1e21_V_per_m2": 1.15, "asymmetry": 0.21, "isotope": "133Cs", "quadrupole_coupling_size_MHz": 0.096, "highest_NQR_line_MHz": 0.02}, "Rb": {"Vzz_1e21_V_per_m2": 6.09, "asymmetry": 0.04, "isotope": "87Rb", "quadrupole_coupling_size_MHz": 19.6, "highest_NQR_line_MHz": 9.83}, "Os": {"Vzz_1e21_V_per_m2": 46.0, "asymmetry": 0.12, "Vzz_axis": "at 44° to its shortest bond (to F)", "isotope": "189Os", "quadrupole_coupling_size_MHz": 957, "highest_NQR_line_MHz": 480}, "F": {"Vzz_1e21_V_per_m2": 14.0, "asymmetry": 0.33}}}, "structure": {"cell": {"a": 6.516, "c": 5.696}, "sites": [["Cs", "1a", 0, 0, 0], ["Rb", "1d", "1/3", "2/3", 0.5], ["Os", "1f", "2/3", "1/3", 0.5], ["F", "6l", 0.4206, 0.0889, 0.6978]], "relaxed_in": "r²SCAN", "starting_structure": "a calculated one from the Alexandria database"}, "ground_state": {"method": "r²SCAN", "program": "dft", "energy_above_hull_meV_per_atom": 67, "magnetic_order": "ferromagnetic", "kind_of_order_is_decided_in_this_method": false}, "notes_on_the_results": {"notes": ["By Löwdin's projections in the DFT code, Os's d orbitals hold 5.71 electrons, and dxy + dx²−y² − (dxz + dyz)/2 − dz² is +0.73, with z along the axis of Vzz. These counts move charge from anions to cations, so they compare only between sites with like neighbours, and to about 0.03 electron. A positive imbalance makes Vzz more positive, but uneven p orbitals, which aren't counted, often outweigh it.", "The gradients are those of the magnetic state, whose order, uneven filling of the orbitals or slight distortion can give a site a gradient or an asymmetry that the structure's symmetry forbids. Where it makes a site's atoms differ, the largest is given. Vzz runs from +13.2 to +14.0 at F. An NQR line leaves out the hyperfine field of that order, which would split it.", "The remaining notes are on the crystal's structure and ground state.", "The magnetic order is undecided, since the lowest states are too close to rank with confidence.", "A distortion to a lower symmetry strains the crystal by up to 0.6% and shifts atoms by up to 0.05 Å, which is averaged out in the structure that is given.", "Without a U, the gap in r²SCAN of a compound with moments on an open d shell can be several times too narrow.", "By the formula's charges, its Os has four 5d electrons, and in an octahedron spin–orbit coupling usually leaves such an ion with no moment (J = 0). So the real crystal may well have no moments on Os, and no order of them. In our tests K₂OsBr₆ and Ba₂YIrO₆ kept their moments even with the coupling, though both are really non-magnetic (Warzanowski et al., doi:10.1103/PhysRevB.108.125120, 2023; and Hammerath et al., arXiv:1707.06027, 2017)."]}, "run_times": {"this_property": ["r²SCAN single point with electric field gradients (9 atoms, 192 k-points, spin-polarised): 73 s on 4 vCPUs (Intel Xeon).", "r²SCAN single point (9 atoms, 192 k-points, spin-polarised): 35 s on 16 vCPUs (Intel Xeon).", "Together these used 14 vCPU-minutes."]}}